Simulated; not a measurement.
{"formula": "AgNi2F6", "space_group": "P4_2/mnm", "property": "dielectric response", "method": {"name": "r²SCAN+U (U = 2.4 eV on Ni) finite displacements for the vibrations and the Born charges, by forces and Berry phases, and HSE06 perturbation theory for the electronic permittivity, at 0 K, in its magnetic order", "program": "dft", "known_error": "In our tests of this method on magnetic insulators in which HSE06 gave a value, most of them with a U, the electronic permittivity was typically 5% from the measured one (12 crystals, whose mean errors reached 10%), and the static one typically 7% (15, many measured at room temperature, whose mean errors reached 21%), but no tested crystal had a moment on a 4d or 5d metal."}, "notes": ["Perturbation theory here doesn't take r²SCAN with spin, so the electronic permittivity is HSE06's, on the same structure.", "The indices and the reflectance, at normal incidence, hold well below the gap and above the vibrations, and the polarisability is by Clausius and Mossotti's relation. A single permittivity is a mean over directions, and the single index and the reflectance follow from the mean electronic permittivity. The principal indices are listed lowest first, and the birefringence is their spread.", "Tensors have x along a and y in the plane of a and b, and a Born tensor is that of the atom at its site's listed position, with a row for each direction of the field. An element's sites are numbered in the structure's order.", "The listed frequencies are harmonic, at Γ and transverse, with each degenerate set given once, and a negative one is imaginary. Stability away from Γ wasn't calculated.", "The remaining notes are on the crystal's structure and ground state.", "r²SCAN+U can choose the wrong magnetic order, or give one to a crystal that really has none."], "caution": "Some of these results are doubtful; see the notes after them.", "values": {"static_permittivity": null, "electronic_permittivity": 2.94, "ionic_permittivity": null, "refractive_index": 1.71, "principal_refractive_indices": [1.71, 1.717, 1.717], "birefringence": 0.007, "reflectance_below_the_gap": 0.069, "electronic_polarisability_Å3_per_formula_unit": 10.3, "static_permittivity_tensor": null, "electronic_permittivity_tensor": [[2.95, 0, 0], [0, 2.95, 0], [0, 0, 2.92]], "born_charges_e": [{"site": "Ag", "mean": 2.3, "tensor": [[2.37, 0.48, 0], [0.48, 2.37, 0], [0, 0, 2.16]]}, {"site": "Ni", "mean": 2.23, "tensor": [[2.23, 0.14, 0], [0.14, 2.23, 0], [0, 0, 2.23]]}, {"site": "F1", "mean": -1.14, "tensor": [[-1.23, -0.72, 0], [-0.72, -1.23, 0], [0, 0, -0.95]]}, {"site": "F2", "mean": -1.12, "tensor": [[-1.09, -0.51, 0.01], [-0.51, -1.09, 0.01], [0.03, 0.03, -1.18]]}], "infrared_active_frequencies_cm-1": [74, 145, 174, 208, 214, 268, 310, 327, 354, 390, 435, 495], "permittivity_that_each_adds": null, "other_optical_frequencies_cm-1": [-41, 44, 101, 132, 150, 156, 183, 194, 195, 203, 243, 244, 248, 249, 272, 333, 361, 366, 393, 405, 426, 427, 461, 475, 511], "highest_polar_longitudinal_frequency_cm-1": 534}, "structure": {"cell": {"a": 4.727, "c": 9.803}, "sites": [["Ag", "2a", 0, 0, 0], ["Ni", "4e", 0, 0, 0.3311], ["F", "4f", 0.3137, 0.3137, 0], ["F", "8j", 0.2942, 0.2942, 0.3168]], "relaxed_in": "r²SCAN+U (U = 2.4 eV on Ni)", "starting_structure": "a calculated one from the Alexandria database"}, "ground_state": {"method": "r²SCAN+U", "program": "dft", "energy_above_hull_meV_per_atom": 43, "magnetic_order": "antiferromagnetic"}, "notes_on_the_results": {"notes": ["The static permittivity is too unsure to count as a result. A vibration at Γ is imaginary, at 41i cm⁻¹, so in r²SCAN+U the crystal would distort, unless zero-point motion or heat holds it. The ions' response holds only at a minimum. Moving the atoms along the vibration at 41i cm⁻¹ would lower the space group to P2_1/c or C2/m, or further, depending on how its components are combined. As calculated, the static permittivity would be 5.88 in the plane of a and b and 5.36 along c, with a mean of 5.71.", "The lowest optical vibration's kinetic energy is 70% F and 30% Ni, and the highest one's 96% F.", "By site, the lowest vibration's kinetic energy is 67% F2 and 30% Ni.", "Where the gap without exact exchange is narrow or closed, as it is here, HSE06's electronic permittivity can be far off.", "The structure's symmetry forbids piezoelectricity.", "For comparison, the crystal was relaxed again and calculated wholly in PBEsol, with a U of 5 eV on Ag and 6.2 eV on Ni. Its volume there is 0.3% larger. Its gap on the k-mesh is then 1.06 eV. That gives a mean electronic permittivity of 3.35 and no firm static one, with the lowest vibration at 36i cm⁻¹. That relaxation, and any run in PBEsol with phonons or Berry phases, count in this record's times, but not in its values.", "The remaining notes are on the crystal's structure and ground state.", "The crystal has moments on Ag, which has no U, and in our tests on such compounds the gap in r²SCAN+U was typically a third of HSE06's."]}, "run_times": {"this_property": ["r²SCAN+U finite-difference Γ-point phonons with their ground state (18 atoms, 192 k-points, spin-polarised): 13 min on 16 vCPUs (Intel Xeon).", "r²SCAN+U single point with Berry-phase polarisation, 13 runs (18 atoms, 256 k-points, spin-polarised): 17 s to 1.7 min each on 16 vCPUs, summing to 12 min.", "HSE06 single point (18 atoms, 75 k-points, spin-polarised): 5.0 min on 16 vCPUs (Intel Xeon).", "HSE06 DFPT permittivity and Born charges with their ground state (18 atoms, 75 k-points, further k-points of its own for the field's response, spin-polarised): 17 min on 32 vCPUs (Intel Xeon).", "PBEsol+U single point, 5 runs (18 atoms, spin-polarised): from 13 s (32 k-points, light settings) to 35 s (192 k-points) on 4 vCPUs (AMD EPYC), summing to 94 s.", "PBEsol+U search for the lowest filling of the orbitals, 2 runs (18 atoms, 18 k-points, spin-polarised, light settings): 10 to 33 s each on 4 vCPUs (AMD EPYC).", "PBEsol+U relaxation (18 atoms, 75 k-points, spin-polarised, 5 steps): 13 s on 16 vCPUs (AMD EPYC).", "PBEsol+U single point with band energies, 3 runs (18 atoms, 192 k-points, spin-polarised): from 15 s (bands at 33 k-points) to 24 s (bands at 66 k-points) on 16 vCPUs (AMD EPYC), summing to 56 s.", "PBEsol+U single point with band energies (18 atoms, 192 k-points, bands at 5 k-points, spin-polarised): 31 s on 4 vCPUs (AMD EPYC).", "PBEsol+U DFPT Γ-point phonons, permittivity and Born charges with their ground state (18 atoms, 100 k-points, further k-points of its own for the field's response, spin-polarised): 5.0 min on 16 vCPUs (Intel Xeon).", "Together these used 19 vCPU-hours."]}}